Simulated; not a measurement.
{"formula": "FeIrAl2", "space_group": "P4/mmm", "property": "magnetic ordering temperature, exchange couplings and magnons", "method": {"name": "r²SCAN linear response, with a classical Monte Carlo", "program": "The DFT code and UppASD 6.0.2"}, "notes": ["The spins are turned slightly, with all the electrons free to relax, and the energy is mapped on E = −Σ J e·e over pairs of unit vectors, so a positive J favours parallel spins.", "The model leaves out anisotropy, which can hold a collinear order against a small gain.", "The Curie–Weiss temperature is much rougher than an ordering temperature, and can have the wrong sign where couplings compete.", "A coupling's neighbours are the number of such pairs that an atom of its first site has, on average.", "The values leave out spin–orbit coupling.", "The remaining notes are on the crystal's structure and ground state.", "r²SCAN puts the magnetic metals Cr, Fe and Co too low in energy beside many of their compounds, so one that has been made can seem unstable, most of all where that element is among its competing phases.", "r²SCAN can give a metal moments that are too large, or that the real one lacks, and can choose the wrong order."], "caution": "Some of these results are doubtful; see the notes after them.", "values": {"neel_temperature_K": null, "mean_field_temperature_K": null, "curie_weiss_temperature_K": -269, "model_keeps_the_order": false, "magnon_bandwidth_meV": null, "mean_spins_with_what_they_induce_μB": {"Fe": 2.02}, "chief_couplings": [{"pair": "Fe–Fe", "distance_Å": 2.89, "neighbours": 4, "spins": "opposed", "J_meV": 29.6}, {"pair": "Fe–Fe", "distance_Å": 4.09, "neighbours": 4, "spins": "parallel", "J_meV": 5.6}, {"pair": "Fe–Fe", "distance_Å": 5.78, "neighbours": 4, "spins": "parallel", "J_meV": -8.4}, {"pair": "Fe–Fe", "distance_Å": 6.26, "neighbours": 2, "spins": "parallel", "J_meV": 5.3}, {"pair": "Fe–Fe", "distance_Å": 6.47, "neighbours": 8, "spins": "opposed", "J_meV": -1.9}, {"pair": "Fe–Fe", "distance_Å": 6.89, "neighbours": 8, "spins": "opposed", "J_meV": -9.9}, {"pair": "Fe–Fe", "distance_Å": 8.68, "neighbours": 4, "spins": "opposed", "J_meV": -6.7}]}, "structure": {"cell": {"a": 2.892, "c": 6.258}, "sites": [["Fe", "1a", 0, 0, 0], ["Ir", "1b", 0, 0, 0.5], ["Al", "2h", 0.5, 0.5, 0.2498]], "relaxed_in": "r²SCAN", "starting_structure": "a calculated one from the Alexandria database"}, "ground_state": {"method": "r²SCAN", "program": "dft", "energy_above_hull_meV_per_atom": 61, "magnetic_order": "antiferromagnetic", "kind_of_order_is_decided_in_this_method": null}, "notes_on_the_results": {"notes": ["In this calculation it is a metal.", "All of one atom's couplings add up to: Fe −8.58 meV. In such a sum each counts as positive where it favours this order. The model fades them out between 12 and 24 Å, and each sum is of the faded ones, though the chief couplings are given whole. In the model, parallel spins lie 31 meV per spin above this order, with the structure held.", "Cooled in UppASD, the model ends in a spiral or canted state, 100 meV per spin below this order. In that state the Fe–Fe pairs at 2.89 Å that are opposed in this order have a mean cosine of +0.71, and the Fe–Fe pairs at 5.78 Å that are parallel in this order have a mean cosine of 0.00.", "In a classical Monte Carlo (UppASD) the cooled state orders at 553 K, against 734 K in mean field. Since that state isn't the collinear order that was calculated, neither of its temperatures is given as a value. Couplings from small turns may not hold so far from the calculated order, so they suggest only that turning some spins would lower it.", "The response is on a k-mesh of 864 points, with a smearing of 0.1 eV.", "A metal's distant couplings converge slowly. In our test on 142 metals of up to 16 atoms, by the force theorem, a k-mesh 1.5 times as fine, with the couplings faded out by 36 Å, changed the mean-field temperature by a median 1%. It changed those stiffnesses and magnon speeds that we would give as values by a median 3%, and one in ten by over 14%, and it reversed the order's stability against small turns in 9 of the metals.", "The remaining notes are on the crystal's structure and ground state.", "Whether the kind of order is decided isn't given, since it didn't pass our checks."]}, "run_times": {"this_property": ["r²SCAN single point (8 atoms, 150 k-points, spin-polarised, light settings): 7 s on 4 vCPUs (Intel Xeon).", "r²SCAN single point with exchange couplings (8 atoms, 864 k-points, spin-polarised): 5.4 min on 8 vCPUs (Intel Xeon).", "UppASD, classical Heisenberg Monte Carlo temperature scan with the model's ground state (2 spins and 1,114 couplings per cell, supercells of some thousands of spins): 4.7 min on 4 vCPUs (Intel Xeon).", "Together these used 63 vCPU-minutes."]}}